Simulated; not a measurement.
{"formula": "SrAl2GeO6", "space_group": "C2/c", "property": "electric field gradients and quadrupole couplings", "method": {"name": "r²SCAN", "program": "dft", "known_error": "In our tests on 74 crystals, 83 quadrupole couplings of various elements lay typically 10% from the measured ones, and within 25% four times in five, though small ones can be far off."}, "notes": ["The gradients are for atoms at rest. Vzz is the tensor's principal value of largest size. A coupling is the size of eQVzz/h, for the isotope's tabulated quadrupole moment Q (Stone, IAEA, INDC(NDS)-0833, 2021). A site's number counts its element's sites in the structure's order.", "The remaining notes are on the crystal's structure and ground state.", "The gap in r²SCAN is typically 20 to 30% too narrow, by our tests."], "values": {"sites": {"Sr": {"Vzz_1e21_V_per_m2": -9.03, "asymmetry": 0.34, "isotope": "87Sr", "quadrupole_coupling_size_MHz": 66.6, "highest_NQR_line_MHz": 11.0}, "Al": {"Vzz_1e21_V_per_m2": 1.43, "asymmetry": 0.68, "Vzz_axis": "at 67° to its shortest bond (to O)", "isotope": "27Al", "quadrupole_coupling_size_MHz": 5.06, "highest_NQR_line_MHz": 1.41}, "Ge": {"Vzz_1e21_V_per_m2": -7.59, "asymmetry": 0.08, "isotope": "73Ge", "quadrupole_coupling_size_MHz": 36.0, "highest_NQR_line_MHz": 5.99}, "O1": {"Vzz_1e21_V_per_m2": 9.78, "asymmetry": 0.29, "isotope": "17O", "quadrupole_coupling_size_MHz": 6.05, "highest_NQR_line_MHz": 1.79}, "O2": {"Vzz_1e21_V_per_m2": 8.37, "asymmetry": 0.27, "isotope": "17O", "quadrupole_coupling_size_MHz": 5.18, "highest_NQR_line_MHz": 1.53}, "O3": {"Vzz_1e21_V_per_m2": 3.22, "asymmetry": 0.51, "isotope": "17O", "quadrupole_coupling_size_MHz": 1.99, "highest_NQR_line_MHz": 0.571}}}, "structure": {"cell": {"a": 9.625, "b": 10.931, "c": 5.618, "beta": 110.07}, "sites": [["Sr", "4e", 0, 0.1542, 0.25], ["Al", "8f", 0.2362, 0.08, 0.8419], ["Ge", "4e", 0, 0.6947, 0.25], ["O", "8f", 0.0779, 0.3739, 0.0439], ["O", "8f", 0.1354, 0.2117, 0.698], ["O", "8f", 0.179, 0.0229, 0.0849]], "relaxed_in": "r²SCAN", "starting_structure": "a calculated one from the Alexandria database"}, "ground_state": {"method": "r²SCAN", "program": "dft", "energy_above_hull_meV_per_atom": 60, "magnetic_order": "none"}, "notes_on_the_results": {"notes": ["By Löwdin's projections, Al's p orbital along the axis of Vzz holds 0.38 electrons, and the two across it 0.41 each on average. These counts move charge from anions to cations, so they compare only between sites with like neighbours, and to about 0.03 electron. In our tests an imbalance of under 0.2 electron followed the gradient poorly."]}, "run_times": {"this_property": ["r²SCAN single point with electric field gradients (20 atoms, 144 k-points): 7 s on 16 vCPUs (AMD EPYC).", "r²SCAN single point (20 atoms, 144 k-points): 10 s on 16 vCPUs (AMD EPYC).", "Together these used 4.5 vCPU-minutes."]}}